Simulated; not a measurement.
{"formula": "Y3Ru4Ge13", "space_group": "Pm-3n", "property": "surface energy and work function", "of": {"face": "(1 1 0)", "terminations": ["3 Ge, with Ru2Ge at 0.94 Å beneath it as cut", "Y, with 2 Ge at 0.30 Å beneath it as cut"]}, "method": {"name": "r²SCAN on a slab", "program": "dft", "known_error": "In our r²SCAN tests, work functions were 0.2 eV too low on average and up to 0.7 (37 faces of 16 crystals), and five elements' mean surface energies within 21% of measurement; compounds' are untested."}, "notes": ["The surface stress is rough: in our test on one face of a metal, it went from 0.8 to 1.9 N/m with the mesh and the thickness.", "The cut breaks 15.7 Y–Ge (3.18 to 3.21 Å), 7.0 Ge–Ge (2.63 to 2.98 Å), 7.0 Ru–Ge (2.47 Å) and 5.2 Y–Ru (3.18 Å) bonds per nm², for the two new faces together.", "The slab's two sides differ, so its energy and stress are their means, and any pair of numbers is in the order of the terminations.", "The slab is bare and stoichiometric. A learned potential (PET-OMat) chose its cut and starting positions, from which r²SCAN relaxed it, with its middle held. A reconstruction may have been missed, and no other thickness was tried."], "structure": {"cell": {"a": 8.995}, "sites": [["Y", "6c", 0.25, 0, 0.5], ["Ru", "8e", 0.25, 0.25, 0.25], ["Ge", "2a", 0, 0, 0], ["Ge", "24k", 0, 0.1462, 0.297]], "relaxed_in": "r²SCAN", "starting_structure": "a calculated one from the Materials Project", "slab": {"atoms": 80, "thickness_A": 12.7, "surface_cell": {"a": 9.0, "b": 12.72, "gamma": 90.0}}}, "values": {"mean_surface_energy_J_per_m2": 1.21, "work_function_eV": [4.27, 3.58], "mean_tensile_surface_stress_averaged_over_directions_N_per_m": 1.0, "outer_atoms_move_out_from_slab_middle_A": [{"Ge": {"least": -0.29, "greatest": -0.03}}, {"Y": -0.32}]}, "ground_state": {"method": "r²SCAN", "program": "dft", "energy_above_hull_meV_per_atom": 62, "magnetic_order": "none"}, "notes_on_the_results": {"notes": ["Relaxing forms new Ge–Ge bonds of 2.69 Å in place of severed ones.", "Another cut of this face gives 1.13 J/m²."]}, "run_times": {"this_property": ["The learned potential PET-OMat, first guess at the structure, which DFT may not use (40 atoms): 9 s on 4 vCPUs (AMD EPYC).", "The learned potential PET-OMat, screening and relaxations of candidate slabs, 5 runs: from 10 s (at most 112 atoms) to 3.9 min (at most 143 atoms, 1 face) on 16 vCPUs, summing to 12 min.", "r²SCAN relaxation in a fixed cell, 6 runs (cell with vacuum): from 92 s (80 atoms, 15 k-points, 7 steps) to 40 min (120 atoms, 10 k-points, 11 steps) on 16 vCPUs, summing to 86 min.", "r²SCAN single point, 9 runs: from 85 s (40 atoms, 392 k-points) to 8.9 min (120 atoms, 21 k-points, cell with vacuum) on 16 vCPUs, summing to 36 min.", "Together these used 36 vCPU-hours.", "These runs were for 6 cuts of its faces together."]}}